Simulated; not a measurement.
{"formula": "C6H8ClNO", "space_group": "P2_1/c", "property": "Bader charges", "method": {"name": "r²SCAN+rVV10, with Bader's analysis of the density", "program": "our DFT code", "known_error": "In our tests on over 100 crystals, our DFT code's and VASP's mean charges of an element differed by 0.01 e in the median, and by about 0.3 e at most, in perchlorates, where our DFT code's match a calculation with all the electrons."}, "notes": ["Sites are numbered by element in the order of the structure's list, and are given only where an element's atoms differ by 0.05 e or more.", "A Bader charge is not an oxidation state: in a salt it's usually smaller, and in an alloy it also counts how the atoms share the space.", "Our own script averages the atoms' charges, and gives any maximum of the density on a bond between two like atoms of a non-metal or metalloid to those atoms.", "The remaining notes are on the crystal's structure and ground state.", "In a crystal of molecules, the gap in r²SCAN+rVV10 was typically 35 to 45% narrower than by G₀W₀ in our tests."], "values": {"mean_charges_e": {"C": 0.12, "H": 0.3, "O": -1.21, "N": -1.17, "Cl": -0.77}, "charges_of_unlike_sites_e": {"C1": -0.01, "C2": -0.01, "C3": 0.54, "C4": 0.24, "C5": 0.0, "C6": -0.01, "H1": 0.09, "H2": 0.07, "H3": 0.49, "H4": 0.61, "H5": 0.49, "H6": 0.09, "H7": 0.08, "H8": 0.49}, "mean_basin_volumes_Å3": {"C": 10.3, "H": 4.4, "O": 17.2, "N": 12.7, "Cl": 34.9}}, "structure": {"cell": {"a": 6.346, "b": 6.089, "c": 16.725, "beta": 90.04}, "sites": [["C", "4e", 0.1835, 0.0104, 0.2433], ["C", "4e", 0.1836, 0.0089, 0.3263], ["C", "4e", 0.2514, 0.1967, 0.2022], ["C", "4e", 0.2525, 0.1933, 0.367], ["C", "4e", 0.3169, 0.1174, 0.7441], ["C", "4e", 0.3181, 0.1193, 0.827], ["H", "4e", 0.1314, 0.6348, 0.8589], ["H", "4e", 0.1323, 0.6334, 0.7102], ["H", "4e", 0.1201, 0.2301, 0.9764], ["H", "4e", 0.2341, 0.0572, 0.0989], ["H", "4e", 0.2519, 0.0333, 0.477], ["H", "4e", 0.3695, 0.5235, 0.3605], ["H", "4e", 0.3674, 0.5262, 0.211], ["H", "4e", 0.3859, 0.2309, 0.9762], ["O", "4e", 0.256, 0.2049, 0.1213], ["N", "4e", 0.253, 0.1926, 0.4543], ["Cl", "4e", 0.2425, 0.793, 0.0191]], "relaxed_in": "r²SCAN+rVV10", "starting_structure": "a measured one from the Crystallography Open Database"}, "ground_state": {"method": "r²SCAN+rVV10", "program": "our DFT code", "energy_above_hull_meV_per_atom": 163, "magnetic_order": "none"}, "run_times": {"this_property": ["Our DFT code, r²SCAN+rVV10 single point with Bader charges (68 atoms, 60 k-points): 35 s on 16 vCPUs (Intel Xeon)."]}}